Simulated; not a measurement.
{"formula": "NaMgF3", "space_group": "Pnma", "property": "the thermal expansion, the Grüneisen parameter, and the volume and bulk modulus when warm", "method": {"name": "quasi-harmonic phonons, starting from the crystal as relaxed in r²SCAN", "program": "The DFT code; the learned potential PET-OMAD; the learned potential PET-MAD; the learned potential PET-OMat", "settings": {"functional": "r2SCAN", "axes": false}, "run_in": "r²SCAN", "by_quantity": ["bulk modulus: r²SCAN, Reuss's bound at 300 K", "Grüneisen parameter: r²SCAN, quasi-harmonic to first order, at 300 K", "heat capacity: r²SCAN, quasi-harmonic to first order, at constant pressure, with the electrons' part, if any, at 300 K", "linear thermal expansion: r²SCAN, quasi-harmonic to first order, at 300 K; a mean over directions"], "in_general": "Phonons at a few wavevectors are calculated with the crystal pulled and pushed, after relaxing it in the chosen functional. Grüneisen's relation gives the expansion, at the volume of 0 K. Further anharmonicity and magnetic disorder are left out. For 50 simple crystals at 300 K, PBEsol and r²SCAN were typically 5–10% off measurement, and one time in ten a quarter off (Adachi, 2009; Corruccini and Gniewek, 1961; others). The DFT code gives the forces and stresses. Our own scripts take the compliance and the phonons by finite differences, and sum over the modes. Learned potentials, on structures that they relaxed, usually guide the choice of wavevectors and swelling.", "caveats": ["Learned potentials only chose its wavevectors and screened its stability.", "Here the full approximation takes each frequency as a straight line in the strain. In our test on seven cubic crystals, a fifth to a third of its rise over the first-order value came from that simplification.", "This first-order formula was chosen here over the full quasi-harmonic one because it matched measured expansions better, and this crystal may have been among those compared."]}, "caution": "Some of these results are doubtful; see the notes after them.", "values": {"mean_linear_thermal_expansion_at_300_K_by_r²SCAN_in_10⁻⁶/K": 21.5, "mean_linear_thermal_expansion_from_300_to_1000_K_by_r²SCAN_in_10⁻⁶/K": null, "mean_Grüneisen_parameter_at_300_K_by_r²SCAN": 1.53, "thermal_pressure_coefficient_at_300_K_by_r²SCAN_in_MPa/K": 4.76, "Reuss_bulk_modulus_at_300_K_by_r²SCAN_in_GPa": "70.7 (and 77.7 at 0 K without vibrations)", "heat_capacity_at_constant_pressure_at_300_K_by_r²SCAN_in_J/(K·mol_of_atoms)": 21.8, "volume_at_300_K_with_vibrations_by_r²SCAN_in_Å³_per_atom": "11.4 (and 11.12 without them)", "mean_linear_thermal_expansion_at_300_K_in_the_full_quasi-harmonic_approximation_by_r²SCAN_in_10⁻⁶/K": 23.7, "share_of_the_positive_part_of_the_expansion_at_300_K_that_modes_with_a_negative_Grüneisen_parameter_cancel_by_r²SCAN_in_%": 0}, "structure": {"cell": {"a": 5.483, "b": 7.623, "c": 5.319}, "sites": [["Na", "4c", 0.0524, 0.25, 0.486], ["Mg", "4a", 0, 0, 0], ["F", "4c", 0.469, 0.25, 0.5951], ["F", "8d", 0.204, 0.5498, 0.7011]], "relaxed_in": "r²SCAN", "starting_structure": "a measured one from the Crystallography Open Database"}, "notes_on_the_results": {"notes": ["Thermal expansion, quasi-harmonic to first order, in the DFT code with r²SCAN. The phonons are frozen waves at one special wavevector, in a supercell of 40 atoms, with the crystal pulled and pushed by up to 0.8%. The wavevectors were chosen by the learned potentials PET-OMAD and PET-MAD, which give 23.6 and 21.6 × 10⁻⁶/K for the mean coefficient, on structures that the potentials relaxed and DFT didn't. In our tests such a set typically missed a denser one's mean coefficient by 1%, and one time in ten by 4%.", "At 300 K the mean linear coefficient is 21.5 × 10⁻⁶/K. The mean coefficient is 10.4 at 100 K, 18.4 at 200 K, 22.9 at 400 K, 23.6 at 500 K and 24.2 at 700 K. By 1000 K its mean length has changed by over 1.7%, beyond which this first-order theory isn't trusted. At face value, and if the crystal stays solid, it gives 24.6 at 1000 K, 24.7 at 1300 K and an average of 23.8 from 300 to 1000 K, which isn't counted as a result. The modes and the stiffness are kept as at 0 K, so a real crystal's coefficient usually rises further when hot.", "At 300 K the coefficient is the mean Grüneisen parameter, 1.53, times the heat capacity, 3.12 J/(K cm³), over three times the bulk modulus, 73.9 GPa by Reuss's bound, all at the volume that zero-point motion gives at 0 K. The first two multiply to the thermal pressure coefficient, by which the pressure rises at fixed volume: 4.76 MPa/K. The full quasi-harmonic approximation, which lets the crystal soften as it swells, gives 23.7 × 10⁻⁶/K, and in insulators tends to overshoot. Here the full approximation takes each frequency as a straight line in the strain. In our test on seven cubic crystals, a fifth to a third of its rise over the first-order value came from that simplification.", "The lowest third of the modes, at 140 cm⁻¹ on average and with 52% of their kinetic energy on F, have a Grüneisen parameter of 1.69, and add 9.0 × 10⁻⁶/K to the mean coefficient. For the middle third (259 cm⁻¹, 67% on F) those are 1.61 and 7.8, and for the highest (434 cm⁻¹, 61% on F) 1.19 and 4.6. In our test, a finer set of wavevectors typically moved such a parameter by under 0.1, but by up to 0.4, and a frequency by up to 6%. No mode at these wavevectors has a negative Grüneisen parameter.", "Zero-point motion changes the static crystal's volume by +1.40%, and warming to 300 K by a further +1.18%, which makes 11.40 Å³ per atom. That takes the bulk modulus from the static crystal's 77.7 GPa to 70.7. The heat capacity at 300 K is 21.2 J/(K·mol of atoms) at constant volume, and 21.8 at constant pressure.", "The calculated modes' frequencies follow, in cm⁻¹ at the volume of 0 K, with each one's Grüneisen parameter under an even pressure in brackets. At q = (1/2, 0, 0): 2 × 101 (1.18), 2 × 103 (1.50), 2 × 114 (1.34), 2 × 124 (1.70), 2 × 135 (1.65), 2 × 138 (1.51), 2 × 146 (1.92), 2 × 165 (2.13), 2 × 180 (1.64), 2 × 193 (2.39), 2 × 204 (2.10), 2 × 222 (1.57), 2 × 231 (2.24), 2 × 242 (1.53), 2 × 252 (1.80), 2 × 261 (2.08), 2 × 282 (0.84), 2 × 284 (1.39), 2 × 297 (1.59), 2 × 313 (0.90), 2 × 335 (0.57), 2 × 362 (0.75), 2 × 375 (0.72), 2 × 394 (1.69), 2 × 441 (1.69), 2 × 441 (1.29), 2 × 449 (1.31), 2 × 473 (1.83), 2 × 517 (1.17), 2 × 551 (1.09). Here q is in the reciprocal axes of the conventional cell.", "In DFT the crystal is stable at the wavevectors that were calculated, near the volume that zero-point motion gives it, and hasn't been tested elsewhere. It is stable throughout the zone in the learned potentials PET-OMAD, PET-MAD and PET-OMat, on structures that the potentials relaxed and DFT didn't. Left out are defects, melting and other changes of phase, and any anharmonicity beyond the modes' shift with strain."], "on_the_method": {"caveats": ["The wavevectors were chosen by the learned potentials PET-OMAD and PET-MAD, which give 23.6 and 21.6 × 10⁻⁶/K for the mean coefficient, on structures that the potentials relaxed and DFT didn't. In our tests such a set typically missed a denser one's mean coefficient by 1%, and one time in ten by 4%.", "For the middle third (259 cm⁻¹, 67% on F) those are 1.61 and 7.8, and for the highest (434 cm⁻¹, 61% on F) 1.19 and 4.6. In our test, a finer set of wavevectors typically moved such a parameter by under 0.1, but by up to 0.4, and a frequency by up to 6%."]}}, "run_times": {"this_calculation": ["The learned potential PET-OMAD, relaxation, and quasi-harmonic phonons in supercells (20-atom unit cell): 2.1 min on 4 vCPUs (AMD EPYC).", "The learned potential PET-MAD, relaxation, and quasi-harmonic phonons in supercells (20-atom unit cell): 3.2 min on 4 vCPUs (AMD EPYC).", "The learned potential PET-OMat, relaxation, and quasi-harmonic phonons in supercells (20-atom unit cell): 2.2 min on 4 vCPUs (AMD EPYC).", "r²SCAN single point, 24 runs (20 atoms, 96 k-points): 9 to 13 s each on 4 vCPUs (AMD EPYC), summing to 4.2 min.", "r²SCAN single point, 18 runs (40 atoms, 24 k-points): 12 to 44 s each on 16 vCPUs, summing to 6.0 min.", "Together these used 2.4 vCPU-hours."]}}